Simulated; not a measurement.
{"formula": "(NH3OH)3PO4", "space_group": "R3c", "property": "effective masses", "method": {"name": "r²SCAN+rVV10 without spin–orbit coupling or phonons, as the bare bands' conductivity masses, averaged over each edge's carriers at 300 K", "program": "The DFT code and BoltzTraP2 26.3.1"}, "notes": ["A carrier's mass is the harmonic mean over directions.", "The distance to the next band is the least at one k-point, among the states within 0.1 eV of the edge.", "Coordinates of k are in the reciprocal axes of the conventional cell.", "The remaining notes are on the crystal's structure and ground state.", "In a crystal of molecules, the gap in r²SCAN+rVV10 was typically 35 to 45% narrower than by G₀W₀ in our tests."], "caution": "Some of these results are doubtful; see the notes after them.", "structure": {"cell": {"a": 10.578, "c": 10.915}, "sites": [["N", "18b", 0.0668, 0.5188, 0], ["H", "18b", 0.0555, 0.2643, 0.4057], ["H", "18b", 0.0619, 0.1705, 0.2818], ["H", "18b", 0.1464, 0.4575, 0.6064], ["H", "18b", 0.1542, 0.3612, 0.2798], ["P", "6a", 0, 0, 0.0766], ["O", "6a", 0, 0, 0.2181], ["O", "18b", 0.0267, 0.2735, 0.8795], ["O", "18b", 0.1578, 0.0637, 0.5286]], "relaxed_in": "r²SCAN+rVV10", "starting_structure": "a calculated one from the Materials Cloud three-dimensional crystals database, as copied in the data set Massive Atomic Diversity"}, "values": {"electron_mass_mₑ": 1.5, "electron_masses_by_direction_mₑ": {"in the ab plane": 2.9, "along c": 0.74}, "electron_density_of_states_mass_mₑ": 1.8, "effective_density_of_conduction_states_at_300_K_per_cm3": 6.1e+19, "conduction_bottom_at": "Γ", "distance_to_the_next_conduction_band_eV": 0.38, "hole_mass_mₑ": 7.9, "hole_masses_by_direction_mₑ": {"in the ab plane": 9.6, "along c": 5.9}, "hole_density_of_states_mass_mₑ": 10, "effective_density_of_valence_states_at_300_K_per_cm3": 8.5e+20, "valence_top_at": "zone-boundary point k = (0.5, 0.5, 0)", "distance_to_the_next_valence_band_eV": 0.0}, "ground_state": {"method": "r²SCAN+rVV10", "program": "dft", "energy_above_hull_meV_per_atom": 241, "magnetic_order": "none"}, "notes_on_the_results": {"on_the_method": {"known_error": "We have no test on crystals of molecules or on bands as narrow as its holes', whose masses depend strongly on the functional, and whose real carriers often hop as small polarons."}}, "run_times": {"this_property": ["r²SCAN+rVV10 single point with band energies, 5 runs (46 atoms, 54 k-points): from 17 s (bands at 28 k-points) to 54 s (bands at 320 k-points) on 16 vCPUs, summing to 3.4 min.", "BoltzTraP2, band interpolation and Boltzmann transport (46 atoms, 9 bands, 288 irreducible k-points): 6 s on 4 vCPUs (AMD EPYC).", "Together these used 54 vCPU-minutes."]}}